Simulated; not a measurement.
{"formula": "InSb", "space_group": "F-43m", "property": "a dopant's or impurity's charge states, levels and formation energy", "of": {"defect": "interstitial Na"}, "series": ["Guests between the atoms in InSb (F-43m)", "Na between the atoms in different crystals"], "results": {"r²SCAN+rVV10": {"method": {"name": "r²SCAN+rVV10 supercell at one k-point, searched from several starting structures in PBEsol, corrected for its size, and set against HSE06's band edges, with the energies of the states that are stable or nearly so from a larger supercell of 128 atoms at four k-points", "program": "VASP 6.6.1 for the supercells and the alignment of the band edges, and our DFT code for the host's permittivities, gap in HSE06 and competing phases, with our own scripts for the search, the relaxations and the size correction", "known_error": "As it's run here, against 10 measured levels of interstitials (all in Si or Ge), this method was 0.08 eV off on average, or 7% of the gap (18% at worst), where guessing mid-gap is 27% off. Any that it didn't find in the gap (2) count as at its edge. That passed our mark. For impurities of all sorts it missed our pass mark in Ge, since it lacked over a fifth of the levels and it often mistook the change from one guest to another: 29 levels were 24% of the gap off on average, and mostly too high. The tests of the method as it's run here weren't blind: the calculation, and our rules for which values count, were refined after results on those cases had been seen, though nothing was fitted to them. Formation energies were checked only for 8 interstitial 3d metals in Si, and were 0.43 eV (16%) from measured ones on average, and mostly too low.", "formation_energies": "They are VASP's, all shifted by under 0.01 eV, which is our DFT code's difference from it on single points at a charge of +1, each with its own elements. That is because VASP's PAW files here are lighter."}, "values": {"host_band_gap_in_HSE06_eV": 0.36, "stable_charges": [1, 0], "transition_levels": [{"charges": "+1/0", "rests_on": "a hydrogen-like model with r²SCAN's band mass", "above_valence_band_eV": 0.36, "below_conduction_band_eV": 0.0, "kind": "shallow donor"}], "formation_energy_with_fermi_level_at_valence_band_top_eV": {"+1": -0.12, "0": 0.23}, "formation_energy_with_fermi_level_in_mid_gap_eV": 0.06, "growth_for_these_energies": {"favours_the_defect": "most", "chemical_potentials_from_elements_at_0_K_eV": {"Na": -0.75}, "in_equilibrium_with": ["elemental In", "solid Na₃InSb₂ from the Materials Project"]}}, "bader_charges": {"method": "Bader's partition of r²SCAN+rVV10's density in our DFT code, on VASP's structures and spins, in units of e. They are usually much smaller than formal charges.", "by_the_cell's_charge": {"+1": {"guest": 0.81, "nearest_neighbours": [{"element": "In", "count": 4, "mean_charge": 0.46, "in_the_perfect_crystal": 0.53}, {"element": "Sb", "count": 6, "mean_charge": -0.59, "in_the_perfect_crystal": -0.53}]}}}, "second_code": {"method": "Our DFT code repeated the stable states in r²SCAN+rVV10 as single points on VASP's structures and spins, with its own PAW files and its own energies of the elements. It then searched each for a lower electronic state, with the spin free and the atoms held. The structures, the band edges, any change in a larger supercell and any hydrogen-like estimate are taken from the first calculation, so those aren't checked.", "formation_energy_from_the_elements_in_mid_gap": {"VASP_eV": -0.7, "dft_eV": -0.7, "difference_as_percent": -0.1}, "search_by_charge": {"+1": "It found no state more than 0.05 eV lower."}}}, "HSE06": {"method": {"name": "HSE06 supercell at one k-point, with the atoms relaxed from where r²SCAN+rVV10 left them after a search in PBEsol, and corrected for its size, with r²SCAN+rVV10's changes of energy in a larger supercell of 128 atoms at four k-points", "program": "Our DFT code, after the semilocal runs in VASP 6.6.1, with our own scripts for the search, the relaxations and the size correction", "known_error": "As it's run here, against 9 measured levels of interstitials (all in Si or Ge), this method was 0.13 eV off on average, or 12% of the gap (28% at worst), where guessing mid-gap is 26% off. Any that it didn't find in the gap (2) count as at its edge. That missed our pass mark, since it lacked over a fifth of the levels. It gave no value for 1 more. For impurities of all sorts it missed our pass mark in Ge, since it lacked over a fifth of the levels and it often mistook the change from one guest to another: 30 levels were 24% of the gap off on average, and mostly too high. The tests of the method as it's run here weren't blind: the calculation, and our rules for which values count, were refined after results on those cases had been seen, though nothing was fitted to them."}, "values": {"host_band_gap_eV": 0.36, "stable_charges": [1, 0], "transition_levels": [{"charges": "+1/0", "rests_on": "a hydrogen-like model with r²SCAN's band mass", "above_valence_band_eV": 0.36, "below_conduction_band_eV": 0.0, "kind": "shallow donor"}]}}, "DD-RSH-CAM": {"method": {"name": "DD-RSH-CAM supercell at one k-point, with the atoms relaxed from where r²SCAN+rVV10 left them after a search in PBEsol, and corrected for its size, with r²SCAN+rVV10's changes of energy in a larger supercell of 128 atoms at four k-points", "program": "Our DFT code, after the semilocal runs in VASP 6.6.1, with our own scripts for the search, the relaxations and the size correction", "known_error": "As it's run here, against 9 measured levels of interstitials (all in Si or Ge), this method was 0.23 eV off on average, or 20% of the gap (54% at worst), and mostly too high, where guessing mid-gap is 26% off. Any that it didn't find in the gap (2) count as at its edge. That missed our pass mark, since it lacked over a fifth of the levels. It gave no value for 1 more. For impurities of all sorts it missed our pass mark in Ge, since it lacked over a fifth of the levels and it often mistook the change from one guest to another: 30 levels were 23% of the gap off on average, and mostly too high. The tests of the method as it's run here weren't blind: the calculation, and our rules for which values count, were refined after results on those cases had been seen, though nothing was fitted to them."}, "values": {"host_band_gap_eV": 0.44, "stable_charges": [1, 0], "transition_levels": [{"charges": "+1/0", "rests_on": "a hydrogen-like model with r²SCAN's band mass", "above_valence_band_eV": 0.44, "below_conduction_band_eV": 0.0, "kind": "shallow donor"}]}}}, "agreement": "The functionals r²SCAN+rVV10, HSE06 and DD-RSH-CAM agree that this defect can turn positive (a donor level), and that it is stable at a charge of +1 and 0. A level counts here however deep it is, and needn't dope the crystal. The one level that can be compared is (+1/0): r²SCAN+rVV10, HSE06 and DD-RSH-CAM make it shallow by the same hydrogen-like model, and differ by under 1% of the gap. These results aren't independent: the hybrids start from r²SCAN+rVV10's structures and spins, or from each other's, and try no other charge, and r²SCAN+rVV10 takes HSE06's band edges.", "formation_energy_from_the_elements_in_mid_gap": {"about": "The guest comes from its element at 0 K, and any atom that it replaces returns to its own, so no compound limits their chemical potentials. The Fermi level is in the middle of HSE06's gap, and each method has its own lowest charge there. The elements have r²SCAN's structures and magnetic orders in each method, but for weak moments and moves worth under 0.05 eV, and any change that r²SCAN found in a larger supercell is added in each. Unless it's noted otherwise, the r²SCAN and rev-vdW-DF2 values are VASP's, shifted by our DFT code's difference from it on single points in r²SCAN. The HSE06 value comes from the same code and supercells as its levels, with no dispersion forces. The rev-vdW-DF2 value comes from single points in VASP on r²SCAN's structures and spins, at each charge within 0.5 eV of the lowest in r²SCAN. HSE06's and rev-vdW-DF2's formation energies haven't been checked against measurements.", "r²SCAN+rVV10": {"program": "VASP, shifted towards our DFT code", "charge": 1, "energy_eV": -0.7}, "HSE06": {"program": "our DFT code", "charge": 1, "energy_eV": -0.44, "by_charge_with_fermi_level_at_valence_band_top_eV": {"+1": -0.62}}, "rev-vdW-DF2": {"program": "VASP, shifted towards our DFT code", "charge": 1, "energy_eV": -0.5}, "agreement": {"on_the_sign": "they agree", "spread_eV": 0.26, "spread_as_percent_of_the_mean_size": 48}}, "explaining_quantities": {"about": "These are for the first supercell, and the charges that came out stable, except those whose energy is only an estimate. Each functional relaxes from the last one's structure, and stops once it's predicted to gain under 8 meV more (16 in r²SCAN, after its first step), so distances may be a few hundredths of an Å off its own minimum, or still the last one's. One k-point can split bonds that should be equal, by as much as 6% for a soft centre in a narrow gap, and so a splitting of that size doesn't show a real distortion. A guest's move off its site may be false too. Orbitals are Kohn–Sham ones at the supercell's one k-point, which misses the band edges, and count from that functional's own valence-band top with no correction for the cell's charge, so they aren't transition levels. The nearest atoms needn't all be bonded.", "host_band_edges_on_r²SCAN+rVV10's_structure_with_the_mean_potentials_aligned": {"r²SCAN+rVV10": {"valence_band_top_eV": 0.0, "conduction_band_bottom_eV": 0.11}, "HSE06": {"valence_band_top_eV": -0.2, "conduction_band_bottom_eV": 0.16}}, "host_static_permittivity_in_HSE06_principal_values": [16.0, 16.0, 16.0], "r²SCAN+rVV10": {"moments_and_shares": "within VASP's atomic spheres", "by_charge": {"+1": {"no_atom_moved_in_this_functional": true, "nearest_atoms_Å": {"In": [2.98, 2.99, 3.01, 3.02], "Sb": [3.25, 3.25, 3.25, 3.26, 3.26, 3.27]}, "largest_move_of_a_host_atom_Å": 0.2, "the_cell's_moment_μB": 0, "highest_filled_orbital": {"eV": -0.14, "percent_on_the_guest": 0}, "lowest_empty_orbital": {"eV": 1.16, "percent_on_the_guest": 0}}}}, "HSE06": {"moments_and_shares": "Hirshfeld's and Voronoi's, in our DFT code", "by_charge": {"+1": {"no_atom_moved_in_this_functional": true, "nearest_atoms_Å": {"In": [2.98, 2.99, 3.01, 3.02], "Sb": [3.25, 3.25, 3.25, 3.26, 3.26, 3.27]}, "largest_move_of_a_host_atom_Å": 0.2, "the_cell's_moment_μB": 0, "highest_filled_orbital": {"eV": -0.2, "percent_on_the_guest": 0}, "lowest_empty_orbital": {"eV": 1.51, "percent_on_the_guest": 1}}}}, "DD-RSH-CAM": {"moments_and_shares": "Hirshfeld's and Voronoi's, in our DFT code", "by_charge": {"+1": {"no_atom_moved_in_this_functional": true, "nearest_atoms_Å": {"In": [2.98, 2.99, 3.01, 3.02], "Sb": [3.25, 3.25, 3.25, 3.26, 3.26, 3.27]}, "largest_move_of_a_host_atom_Å": 0.2, "the_cell's_moment_μB": 0, "highest_filled_orbital": {"eV": -0.18, "percent_on_the_guest": 0}, "lowest_empty_orbital": {"eV": 1.52, "percent_on_the_guest": 1}}}}}, "structure": {"host": {"relaxed_in": "r²SCAN+rVV10", "relaxed_by": "our DFT code", "cell": {"a": 6.521}, "sites": [["In", "4a", 0, 0, 0], ["Sb", "4c", 0.25, 0.25, 0.25]], "starting_structure": "a measured one from the Crystallography Open Database"}, "defect_in_r²SCAN+rVV10": {"supercell_vectors_Å": [[9.781, 0.0, -9.781], [0.0, 9.781, -9.781], [9.781, 9.781, 0.0]], "the_16_nearest_atoms_from_the_guest_by_charge_Å": {"+1": [["In", 1.72, -1.72, -1.72], ["In", -1.73, -1.71, 1.74], ["In", -1.74, 1.75, -1.73], ["In", 1.75, 1.74, 1.75], ["Sb", -0.01, 0.0, -3.25], ["Sb", -0.01, -3.25, 0.01], ["Sb", 0.01, 3.25, 0.01], ["Sb", 3.26, -0.01, 0.01], ["Sb", -3.26, 0.01, 0.01], ["Sb", 0.02, 0.0, 3.27], ["In", 1.63, 1.63, -4.87], ["In", -4.88, -1.64, -1.62], ["In", -1.64, 4.87, 1.65], ["In", 1.64, 4.88, -1.63], ["In", -1.64, -1.65, -4.88], ["In", 1.63, -4.89, 1.65]]}}}, "notes": {"on all the methods": ["Charges from +1 to −1 were calculated, in a supercell of 54 atoms whose images lie 13.8 Å apart. There, at one mean-value k-point, away from Γ, VASP relaxed 20 defect structures with PBEsol, and then, with r²SCAN+rVV10, the best at each charge that the defect held. A relaxation stops, often at its first step in the second functional, once it is predicted to gain under 4 meV more in the first or 8 meV in the second (16 after its first step), and that gain is counted. One that runs out of steps may have up to 50 meV left. The size correction (after Kumagai and Oba) uses a static permittivity of 16.0, from our DFT code's perturbation theory with HSE06. That permittivity may not be converged. Of the structures in PBEsol, 12 began from random places, at a charge of +1. Where PBEsol left other forms near the best there, the lowest few were relaxed in r²SCAN+rVV10 too. That stage found no clearly lower state that is counted.", "At a charge of +1, it has 4 In at 2.98 to 3.02 Å and 6 Sb at 3.26 Å.", "Only its likeliest places and some random ones were calculated, so a lower one may have been missed.", "A guest that takes a host atom's site, and leaves that atom between the others, can count as this defect too, but the search often misses such forms. The values aren't compared with those of the two as separate defects, which may cost less.", "With so narrow a gap in r²SCAN the bands are far from parabolic, so the band mass is rough, and so is a shallow level's depth.", "Only the nearest neighbours are listed, so longer bonds may be left out.", "Every value leaves out spin–orbit coupling.", "The host was relaxed with its symmetry kept. On a coarser k-mesh that both codes took, VASP's gap with the supercell's PAW files differs from our DFT code's in HSE06 by +0.021 eV (+5.8%), and in DD-RSH-CAM by +0.098 eV (+22.5%). The conduction-band bottom is set by our DFT code's gap, so depths below it from VASP's cells would change by as much against VASP's own.", "DD-RSH-CAM's share of exact exchange comes from the electronic permittivity in HSE06, since r²SCAN nearly closes the gap, and wasn't made self-consistent. Fitted to the screening in the random-phase approximation on r²SCAN's bands, its inverse range is 1.12 Å⁻¹.", "Spin–orbit coupling closes the host's gap in r²SCAN, or nearly does, and may invert its bands, so that gap's change may understate how far the edges move.", "The search can still miss a lower structure. In 91 settled defects of a random sample, twelve further random starting structures at each charge that they held lowered the least energy at some Fermi level by over 0.1 eV in 11, in r²SCAN's first supercell. The median of those falls was 0.4 eV (17% of the gap), and the largest 1.9 eV. Counting unstable charges too, 27 of 424 states fell by over 0.1 eV. This record's values include no such further random structures.", "To scale any error here, 0.1 eV is 28% of this crystal's gap in HSE06. The tests and other runs of ours that the methods' notes cite mostly used earlier builds of the programs."], "on r²SCAN+rVV10": ["Aligned by the mean electrostatic potential, HSE06's valence-band top lies 0.20 eV below r²SCAN+rVV10's, and its conduction-band bottom 0.05 eV above r²SCAN+rVV10's, whose gap is 0.11 eV with the supercell's settings. Spin–orbit coupling is left out, and may narrow that gap by up to a few tenths of an eV. Unless it is said below, a deep level stays put while those edges move, so its depth changes by that edge's shift.", "With r²SCAN+rVV10, VASP also relaxed the states that are stable or nearly so in a larger supercell, of 128 atoms whose images lie 18.4 Å apart, and corrected them likewise. That changed their energies by −0.01 eV at +1. In that cell they and the perfect crystal were last relaxed with four k-points in place of one, which by itself changed their energies by up to 0.01 eV. The results include those changes, while the structures are the first cell's. Any other charge takes the change of the nearest one that was repeated. Counting from the valence-band top, the first cell alone gave (+1/0) shallow, under 0.01 eV from the conduction-band bottom by a hydrogen-like model.", "The level (+1/0) is shallow: no deeper state of its electron was found by a search that began in PBEsol, and a hydrogen-like model with a calculated band mass of 0.045 free-electron masses binds it by under 0.01 eV.", "From its element at 0 K, whatever else that would form, it costs 0.75 eV less.", "With the Fermi level less than 0.12 eV above the valence-band top its energy is below zero, so it would form until it had pushed the Fermi level back.", "The chemical potentials rest on energies at 0 K in r²SCAN+rVV10, by our DFT code, of the elements, the host and any competing phases, each relaxed within its symmetry and searched for lower magnetic states in small cells. Those phases were picked from lists of known and predicted crystals by earlier calculations and learned potentials' estimates, so one may have been missed. Unmeasured cells that seem to be only the host with a little of the guest weren't counted."], "on HSE06": ["Our DFT code then relaxed the perfect cell and two of the defect's structures in HSE06, on the same lattice but without dispersion forces. The perfect cell's atoms hardly moved. The valence-band top is the perfect cell's highest level, moved by HSE06's step from its k-point to the true top, and the gap of 0.4 eV is HSE06's by our DFT code. Spin–orbit coupling is left out, and may narrow that gap by up to a few tenths of an eV.", "At each structure's end our DFT code searched for a lower electronic state, with the net spin free. The atoms were held in that search, so it can miss a state that is lower only once they have moved. For the states that count it found none more than 0.03 eV lower.", "With r²SCAN+rVV10, VASP also relaxed the states that are stable or nearly so in a larger supercell, of 128 atoms whose images lie 18.4 Å apart, and corrected them likewise. That changed their energies by −0.01 eV at +1. In that cell they and the perfect crystal were last relaxed with four k-points in place of one, which by itself changed their energies by up to 0.01 eV. HSE06 wasn't run in that cell, and its energies at those charges are given the same changes. Any other charge takes the change of the nearest one that was repeated.", "As the Fermi level rises through the gap, the defect's charge goes from +1 to 0. (+1/0) is shallow: no deeper state of its electron was found, and a hydrogen-like model with a calculated band mass of 0.045 free-electron masses binds it by under 0.01 eV. No negative state was found to be stable in the gap.", "Counting from the valence-band top, the study from r²SCAN+rVV10's energies, in the same gap, has (+1/0) shallow, under 0.01 eV from the conduction-band bottom by a hydrogen-like model.", "In HSE06 some of the charge is in a band at a charge of 0, so that state is left out.", "The defect's own relaxation in HSE06 gained 0.00 eV at +1.", "These further numbers aren't settled. A state at a charge of 0 isn't counted, since some of the charge is in a band. If it is counted, then by HSE06's own states, at +1 and 0, (+1/0) lies 0.99 eV inside the conduction band. The energy of so spread an electron depends on the cell. At its one k-point, the perfect crystal's lowest empty level lies 1.19 eV above the conduction-band bottom, and the electron gains up to 0.07 eV by exchange with itself.", "A shallow level's depth isn't the hybrid's own, since the model takes the mass and permittivity that the study in r²SCAN used."], "on DD-RSH-CAM": ["Our DFT code then relaxed the perfect cell and two of the defect's structures in DD-RSH-CAM, on the same lattice but without dispersion forces. The perfect cell's atoms hardly moved. The valence-band top is the perfect cell's highest level, moved by DD-RSH-CAM's step from its k-point to the true top, and the gap of 0.4 eV is DD-RSH-CAM's by our DFT code. Spin–orbit coupling is left out, and may narrow that gap by up to a few tenths of an eV. DD-RSH-CAM's share of exact exchange falls from 100% at short range to 7% at long range, which is the inverse of the crystal's electronic permittivity, and is half way between at 0.4 Å.", "At each structure's end our DFT code searched for a lower electronic state, with the net spin free. The atoms were held in that search, so it can miss a state that is lower only once they have moved. For the states that count it found none more than 0.03 eV lower.", "With r²SCAN+rVV10, VASP also relaxed the states that are stable or nearly so in a larger supercell, of 128 atoms whose images lie 18.4 Å apart, and corrected them likewise. That changed their energies by −0.01 eV at +1. In that cell they and the perfect crystal were last relaxed with four k-points in place of one, which by itself changed their energies by up to 0.01 eV. DD-RSH-CAM wasn't run in that cell, and its energies at those charges are given the same changes. Any other charge takes the change of the nearest one that was repeated.", "As the Fermi level rises through the gap, the defect's charge goes from +1 to 0. (+1/0) is shallow: no deeper state of its electron was found, and a hydrogen-like model with a calculated band mass of 0.045 free-electron masses binds it by under 0.01 eV. No negative state was found to be stable in the gap.", "Counting from the valence-band top, the study from r²SCAN+rVV10's energies, in HSE06's gap of 0.4 eV, has (+1/0) shallow, under 0.01 eV from the conduction-band bottom by a hydrogen-like model.", "In DD-RSH-CAM some of the charge is in a band at a charge of 0, so that state is left out.", "The defect's own relaxation in DD-RSH-CAM gained 0.00 eV at +1.", "These further numbers aren't settled. A state at a charge of 0 isn't counted, since some of the charge is in a band. If it is counted, then by DD-RSH-CAM's own states, at +1 and 0, (+1/0) lies 0.89 eV inside the conduction band. The energy of so spread an electron depends on the cell. At its one k-point, the perfect crystal's lowest empty level lies 1.13 eV above the conduction-band bottom, and the electron gains up to 0.11 eV by exchange with itself.", "A shallow level's depth isn't the hybrid's own, since the model takes the mass and permittivity that the study in r²SCAN used."]}, "run_times": ["HSE06 single point, with a search for lower states, in our DFT code (54 atoms): 195 s on 8 vCPUs (AMD EPYC).", "HSE06 relaxation, with a search for lower states, in our DFT code, 3 runs (54 to 55 atoms): 96 to 368 s each on 8 vCPUs (AMD EPYC).", "HSE06 band edges of the host in our DFT code (2 atoms): 6 s on 16 vCPUs (AMD EPYC).", "DD-RSH-CAM single point, with a search for lower states, in our DFT code (54 atoms): 255 s on 8 vCPUs (AMD EPYC).", "DD-RSH-CAM relaxation, with a search for lower states, in our DFT code, 3 runs (54 to 55 atoms): 141 to 345 s each on 8 vCPUs (AMD EPYC).", "DD-RSH-CAM band edges of the host in our DFT code (2 atoms): 6 s on 16 vCPUs (AMD EPYC).", "HSE06 single point of a reference in our DFT code (1 atoms): 14 s on 8 vCPUs (AMD EPYC).", "r²SCAN+rVV10 single point, with a search for lower states, in our DFT code, 2 runs (54 to 55 atoms): 39 to 46 s each on 8 vCPUs (AMD EPYC).", "r²SCAN+rVV10 single point of a reference in our DFT code (1 atoms): 8 s on 8 vCPUs (Intel Xeon)."]}